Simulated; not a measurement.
{"title": "Selective deposition: the packing of a layer of hexyne [3-hexyne] on bare TiN(100)", "series": [{"series": "Selective deposition: a layer of hexyne [3-hexyne] on each surface", "what_changes": "the surface"}, {"series": "Selective deposition: a layer of each inhibitor on bare TiN(100)", "what_changes": "the inhibitor"}], "layer": "a layer of C₆H₉ from hexyne, held by C–Ti bonds", "equation": "hexyne → C₆H₉* + ½ H₂", "notation": "A star marks what is bound to the surface.", "method": {"slab": "The slab was cut from the bulk crystal, with 4 atomic layers. The lowest 2 are held at the bulk's places. Its pattern was then repeated in a wider cell. For this record DFT relaxed all but the 80 held atoms of the slab's 160 (Ti₈₀N₈₀), in a periodic cell of 13.36 by 13.36 Å at 90° (1.78 nm²) that is 25 Å high.", "dft": "Plane-wave PAW DFT, with a cutoff of 510 eV (around which the plane waves fade out), a 2×2 mesh of k-points shifted from Γ by 0.5 and 0.5 of a step, Gaussian smearing of 0.2 eV and a dipole correction. Each gas is one molecule in a box, at the same cutoff. Structures were converged on r²SCAN+rVV10's own forces, nearly always to 0.04 eV/Å, and to 0.1 unless a doubt says otherwise, by our optimiser, in which a learned potential only chooses the next point. Each energy is then a single point with a search for lower electronic states, magnetic ones included. The values in optB88-vdW, rev-vdW-DF2 and RPBE are such single points on r²SCAN+rVV10's structures, and not those methods' own minima or saddles. RPBE has no dispersion term, so can put a state that dispersion binds, as it does a large adsorbed molecule, far too high.", "form": "Its form is the product of a first reaction on the clean face: scission of one of its C–H bonds on the face's metal atoms. Our rule on r²SCAN+rVV10's rates picked it as the likeliest to last, of the forms that were calculated. The hydrogen that it leaves on the face is taken to go as H₂, with no barrier calculated. The fragment may well go on to lose more, which this layer leaves out.", "search": "Molecules were added one at a time, from 597 starts in all, which the potential PET-MAD (PET-MAD-S 1.6, learned from r²SCAN without spin), with D3(BJ) added, relaxed and ranked. The molecules could change their sites, and evenly spaced starts were tried too. The best were also annealed from 450 K with a second learned potential. At each listed coverage DFT took a few steps from the best few of each search, and relaxed the lowest. A lower packing may exist."}, "known_errors": ["This method's transition states missed our check against measurements: r²SCAN+rVV10 put 18 of 19, mostly of small molecules on silicon and metals, lower against the gas than experiments do, and was off by 0.38 eV on average (76% of their mean size, or 3.7 decades in a rate at 250 °C), and rev-vdW-DF2 by 0.30 eV (59%). A second check judged r²SCAN+rVV10's mean errors by pass marks that we fixed beforehand. Its measurements are mostly of small molecules, and its desorptions mostly of weakly bound ones, near 200 K. The 55 free-energy barriers to desorption from metals were 22% off, mostly too high, which passes, but is no better than guessing one value for all (rev-vdW-DF2 was 30% off, mostly too low, and misses). Without Au and Ag r²SCAN+rVV10's error is 32%, which would miss. The 31 on bare oxides and graphite were 18% off, which passes (rev-vdW-DF2 was 29% off, and misses). The 20 prefactors of desorption were 1.5 decades off, mostly too high, which only just passes, but is no better than guessing one value for all. The 16 free-energy barriers to a first reaction on metals were 26% off, mostly too low, which misses (rev-vdW-DF2 was 26% off, mostly too low, and misses). The 14 free-energy barriers to a layer's decomposition on metals were 51% off, mostly too high, which misses, and is no better than guessing one value for all (rev-vdW-DF2 was 50% off, and misses). The worst was four times too high, in a perfect layer that left its fragments no free site, and 3 more layers gave no value. The 10 chances that a precursor reacts at a collision were 4.2 decades off, too high in 8, which misses, and is no better than guessing one value for all (rev-vdW-DF2 was 4.0 decades off, too high in 8, and misses). About half of those references are our estimates from the dose that saturates a face, whereas the calculation is for its best site. The 12 chances that H₂ or CH₄ reacts at a collision with a metal were 1.6 decades off, too high in 12, which passes (rev-vdW-DF2 was 1.0 decades off, too high in 10, and passes). The 43 full layers' densities were 27% off, which misses. On metals the outcome was right for 42 of 43 molecules that react on heating, and 18 of 27 that leave whole, which misses. Another 5 of its slowest cases hadn't ended. No rate was checked for a precursor of Mo, Ru or Hf, on a native oxide, or for any precursor on a layer.", "Of 30 random early layers that were searched again, twice as hard and from another seed, 28 (nine on conductors) were compared in r²SCAN+rVV10, as the other two had since been given another form. The full layer's count changed in 10 (36%), by one molecule in seven and by two in three, so its density is rough. At the same coverage the mean energy of adding moved by 0.05 eV on average (4% of its mean size), either way. The first molecule's moved by over 0.1 eV in five, and by 0.69 eV (32%) at most.", "Every molecule takes one form, that of the first on the clean face, and counts only if it lies about as close to the face as that. Later reactions, such as further bonds to the face or cross-links, are left out, as are the barriers to adding each molecule. The cell holds a whole number of molecules, so the density comes in steps of 0.56 per nm². A real layer has disorder and gaps that so small a cell can't show.", "Energies are electronic ones, extrapolated to no smearing, with no zero-point, thermal or entropy terms and no spin–orbit coupling. They hold for this slab and coverage, and the slab's size wasn't varied for this case.", "These are calculated steps on ideal slabs, and no forecast of whether or where a film grows, even where the methods agree. A rule that we built on such steps called 22 of 50 published cases of selective deposition rightly (44%), where always saying “no selectivity” gets 25."], "doubts": ["Some of these results are doubtful; see the notes after them."], "coverages": {"about": "An energy of adding is the equation's, for each molecule that was added since the row before, and is negative where that is favourable. Heights are those of each molecule's top atom above the clean face's four highest heavy atoms. The hidden share and the widest opening (a circle's diameter) are of the molecules' van der Waals spheres, seen from straight above. The spacing is the mean distance to the nearest molecule's foot. Charges are Bader's, for each molecule's largest fragment. All but the energies are r²SCAN+rVV10's.", "in_order": [{"molecules": 0, "per_nm2": 0.0, "dipole_e_Å": -0.25, "work_function_eV": 2.81}, {"molecules": 1, "per_nm2": 0.6, "energy_of_adding_eV": {"r²SCAN+rVV10": -0.93, "rev-vdW-DF2": -0.7, "optB88-vdW": -0.86, "RPBE": 0.43}, "bonds_to_the_face": {"C–Ti": {"for_each_molecule": 2.0, "mean_Å": 2.37}}, "heights_Å": [5.2], "spacing_Å": 13.4, "hidden_share": 0.19, "widest_opening_Å": 11.2, "charge_e": -0.63, "dipole_e_Å": -0.4, "work_function_eV": 2.95}, {"molecules": 2, "per_nm2": 1.1, "bonds_to_the_face": {"C–Ti": {"for_each_molecule": 2.0, "mean_Å": 2.37}}, "heights_Å": [5.3, 5.3], "spacing_Å": 4.4, "hidden_share": 0.36, "widest_opening_Å": 7.5, "charge_e": -0.62, "dipole_e_Å": -0.51, "work_function_eV": 3.05}, {"molecules": 3, "per_nm2": 1.7, "bonds_to_the_face": {"C–Ti": {"for_each_molecule": 2.0, "mean_Å": 2.38}}, "heights_Å": [4.1, 5.2, 5.3], "spacing_Å": 4.3, "hidden_share": 0.57, "widest_opening_Å": 4.7, "charge_e": -0.61, "dipole_e_Å": -0.56, "work_function_eV": 3.1}, {"molecules": 4, "per_nm2": 2.2, "bonds_to_the_face": {"C–Ti": {"for_each_molecule": 2.0, "mean_Å": 2.37}}, "heights_Å": [4.1, 5.1, 5.2, 5.3], "spacing_Å": 4.9, "hidden_share": 0.75, "widest_opening_Å": 3.6, "charge_e": -0.61, "dipole_e_Å": -0.63, "work_function_eV": 3.16}, {"molecules": 5, "per_nm2": 2.8, "is": "the full layer", "bonds_to_the_face": {"C–Ti": {"for_each_molecule": 2.0, "mean_Å": 2.38}}, "heights_Å": [4.1, 5.0, 5.2, 5.3, 5.7], "spacing_Å": 4.5, "hidden_share": 0.89, "widest_opening_Å": 1.5, "charge_e": -0.6, "dipole_e_Å": -0.67, "work_function_eV": 3.19}, {"molecules": 6, "per_nm2": 3.4, "is": "one more than the full layer", "bonds_to_the_face": {"C–Ti": {"for_each_molecule": 2.0, "mean_Å": 2.4}}, "heights_Å": [4.9, 5.1, 5.2, 5.3, 5.4, 5.7], "spacing_Å": 4.4, "hidden_share": 0.98, "widest_opening_Å": 0.9, "charge_e": -0.59, "dipole_e_Å": -0.89, "work_function_eV": 3.41}]}, "full_layer": {"criterion": "By our own criterion the layer is full once further molecules would each gain over 0.5 eV less than the first, on average. That is the least limit that we use.", "molecules": 5, "per_nm2": 2.8, "count_by_each_method_among_the_listed_coverages": {"r²SCAN+rVV10": 5, "rev-vdW-DF2": 5, "optB88-vdW": 5, "RPBE": 4}}, "values": [{"quantity": "the energy of adding the first molecule", "eV": {"r²SCAN+rVV10": -0.93, "rev-vdW-DF2": -0.7, "optB88-vdW": -0.86, "RPBE": 0.43}, "agreement": "The slab's 3 methods with dispersion agree on the sign, and span 0.23 eV, or 25% of r²SCAN+rVV10's value. RPBE, without dispersion, has the opposite sign to r²SCAN+rVV10."}, {"quantity": "the mean energy of adding a molecule, up to the full layer", "eV": {"r²SCAN+rVV10": -0.89, "rev-vdW-DF2": -0.67, "optB88-vdW": -0.89, "RPBE": 0.82}, "agreement": "The slab's 3 methods with dispersion agree on the sign, and span 0.22 eV, or 25% of r²SCAN+rVV10's value. RPBE, without dispersion, has the opposite sign to r²SCAN+rVV10."}], "notes": ["On a 3×3 mesh of k-points, r²SCAN+rVV10 moves the first molecule's energy by -0.05 eV (6%).", "On a 3×3 mesh of k-points, r²SCAN+rVV10 moves the full layer's mean energy by -0.04 eV (5%).", "optB88-vdW's values are less sure, since the program warned of the cell with 1 molecule, the cell with 2 molecules, the cell with 3 molecules, the cell with 4 molecules, the cell with 5 molecules and the cell with 6 molecules (density in vacuum).", "rev-vdW-DF2's values are less sure, since the program warned of the cell with 1 molecule, the cell with 2 molecules, the cell with 3 molecules, the cell with 4 molecules, the cell with 5 molecules, the cell with 6 molecules and the layer with a hole (density in vacuum).", "RPBE's values are less sure, since the program warned of the cell with 1 molecule, the cell with 2 molecules, the cell with 3 molecules, the cell with 4 molecules, the cell with 5 molecules, the cell with 6 molecules and the layer with a hole (density in vacuum)."], "structure": {"about": "The full layer as r²SCAN+rVV10 relaxed it, in Å, without the hydrogens on carbon. The vacuum lies along +z.", "cell_in_the_plane": [[13.36, 0.0], [0.0, 13.36]], "molecules": ["C 4.69 1.18 15.78; C 5.54 -0.08 15.53; C 6.71 0.21 14.65; C 7.88 0.67 14.84; C 9.17 1.09 14.82; C 10.26 0.16 15.32", "C 3.10 5.06 16.98; C 3.05 4.60 15.52; C 4.09 5.21 14.65; C 5.17 5.84 14.83; C 6.42 6.39 14.82; C 7.55 5.54 15.37", "C 5.50 9.64 17.24; C 4.81 9.39 15.90; C 5.67 9.65 14.69; C 6.88 10.08 14.80; C 8.18 10.40 14.84; C 9.20 9.37 15.24", "C 13.37 1.96 16.91; C 13.46 1.92 15.38; C 12.54 2.85 14.72; C 11.66 3.73 14.79; C 10.78 4.81 14.71; C 11.03 5.94 15.71", "C 1.21 11.31 17.05; C 1.08 11.68 15.58; C 1.40 10.58 14.62; C 1.75 9.37 14.82; C 1.95 8.03 14.81; C 0.74 7.16 15.07"], "atoms_of_the_face_that_they_are_bonded_to": "Ti 1.33 10.71 12.40; Ti 6.67 0.01 12.40; Ti 9.33 1.33 12.37; Ti 2.64 8.03 12.35; Ti 5.35 9.37 12.47; Ti 8.01 10.68 12.34; Ti 12.04 2.68 12.36; Ti 3.99 5.32 12.40; Ti 6.64 6.66 12.39; Ti 10.71 5.32 12.42"}, "notes_on_the_results": {"doubts": ["The program warned of the cell with 1 molecule (density in vacuum).", "The program warned of the cell with 2 molecules (density in vacuum).", "The program warned of the cell with 3 molecules (density in vacuum).", "The program warned of the cell with 4 molecules (density in vacuum).", "The program warned of the cell with 5 molecules (density in vacuum).", "The program warned of the cell with 6 molecules (density in vacuum).", "The program warned of the layer with a hole (density in vacuum)."]}, "run_times": ["search for a layer's packing with the learned potential PET-MAD and D3(BJ), 7 runs (175 to 265 atoms): 379 to 1,628 s each on 32 vCPUs (AMD EPYC, Intel Xeon).", "r²SCAN+rVV10 relaxation, with the learned potential PET-MAD choosing the steps, 3 runs (160 to 220 atoms): 111 to 1,017 s each on 16 vCPUs (AMD EPYC).", "r²SCAN+rVV10 single point, with a search for lower electronic states, 9 runs (160 to 250 atoms): 938 to 1,342 s each on 16 vCPUs (AMD EPYC).", "anneals by molecular dynamics, and relaxations with a learned potential, and not DFT, 6 runs (175 to 250 atoms): 158 to 196 s each on one shared H100.", "r²SCAN+rVV10 start of a relaxation, with the learned potential PET-MAD choosing the steps, 28 runs (175 to 250 atoms): 186 to 936 s each on 16 vCPUs (AMD EPYC, Intel Xeon).", "r²SCAN+rVV10 relaxation of a molecule in the DFT code, with the learned potential PET-MAD choosing the steps, 2 runs (2 to 16 atoms): 13 to 45 s each on 8 vCPUs (AMD EPYC).", "r²SCAN+rVV10 single point of a molecule in the DFT code, with a search for lower electronic states, 2 runs (2 to 16 atoms): 14 to 49 s each on 8 vCPUs (AMD EPYC).", "search for a layer's weakest molecule with the learned potential PET-MAD and D3(BJ) (235 atoms): 96 s on 16 vCPUs (AMD EPYC).", "rev-vdW-DF2 single point, with a search for lower electronic states, 8 runs (160 to 250 atoms): 368 to 512 s each on 16 vCPUs (AMD EPYC).", "optB88-vdW single point, with a search for lower electronic states, 8 runs (160 to 250 atoms): 467 to 791 s each on 16 vCPUs (AMD EPYC).", "RPBE single point, with a search for lower electronic states, 8 runs (160 to 250 atoms): 478 to 652 s each on 16 vCPUs (AMD EPYC).", "rev-vdW-DF2 single point of a molecule in the DFT code, with a search for lower electronic states, 2 runs (2 to 16 atoms): 14 to 28 s each on 8 vCPUs (AMD EPYC).", "optB88-vdW single point of a molecule in the DFT code, with a search for lower electronic states, 2 runs (2 to 16 atoms): 14 to 27 s each on 8 vCPUs (AMD EPYC).", "RPBE single point of a molecule in the DFT code, with a search for lower electronic states, 2 runs (2 to 16 atoms): 7 to 15 s each on 8 vCPUs (AMD EPYC).", "r²SCAN+rVV10 single point, with a search for lower electronic states, 3 runs (160 to 235 atoms): 1,013 to 1,820 s each on 32 vCPUs (AMD EPYC, Intel Xeon)."]}